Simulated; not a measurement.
{"what": "the Si 2p and O 1s XPS lines at a defect", "defect": "Si in place of Zn", "passivant": "H", "place": "2.3 Å into the amorphous InGaZn₄O₇ from interface 1, amorphous InGaZn₄O₇ under amorphous HfO₂", "stack": "amorphous HfO₂ on amorphous InGaZn₄O₇", "series": ["XPS lines: H beside an impurity on one Zn site of amorphous InGaZn₄O₇ (at Zn28) in a stack of amorphous HfO₂ on amorphous InGaZn₄O₇, by the impurity"], "model": "The clean cell has 263 atoms and is 11.0 × 11.0 Å in the plane. It repeats 14 Å of amorphous InGaZn₄O₇ and 12 Å of amorphous HfO₂, with no vacuum. The periodic stack has 14 Å of amorphous InGaZn₄O₇ and 12 Å of amorphous HfO₂, with two abrupt interfaces and no hydrogen. Both glasses were melted and quenched together, with walls to keep their cations from mixing, on the learned potential NEP89, and then annealed on the learned potential PET-MAD, while a restraint kept the layers from polarising along the normal. This one was chosen from 10 that r²SCAN relaxed, by their energies, gaps, built-in fields and odd coordinations. r²SCAN aged it by keeping whichever of 560 local disturbances lowered it, and relaxed its atoms and its period at a fixed area. It is one model of many possible local structures.", "method": "XPS binding energies by ΔSCF in VASP 6.6.1, with plane waves to 420 eV and PAW potentials, in the screened hybrid HSE06, the meta-GGA r²SCAN and the GGA PBEsol, each self-consistent. A binding energy is the total energy with one core electron taken from one atom, less the ground state's, with the atoms held. The valence electrons relax about the hole. The hole is spherical and has no spin, and the other core electrons are frozen, so there are no multiplets, spin–orbit splittings, satellites or widths. The structures were relaxed beforehand in our DFT code's HSE06. The runs have the one k-point (¼, ¼, ¼). The electron leaves the cell, and the hole's periodic images are removed by this study's own solution of Komsa and Pasquarello's model, with the layers' calculated optical permittivities. That leaves a lone hole at its nearest interface, with the thick layer on each side going on for ever, and with any layer of under 8.5 Å between them as it is. No layer has free carriers. The defect has the lowest form that a search found near its site, from starts that were built by rule or proposed by learned potentials. It's named as it was built, and its bonds show what it became. Only a few of the added and near atoms have a hole. Most near ones were picked for a bond to an added atom or for the largest change of their potential in our DFT code, so they aren't typical. Each charge has the spin that a search for lower electronic states found in our DFT code, and keeps it with the hole. Of the charges that stayed at the defect, those given are up to three that HSE06 has lowest as the Fermi level crosses the upper half of the gap of amorphous InGaZn₄O₇, with the one at its top, and the neutral one of a bare O vacancy. None under −4 was tried, and those over +4 only for some impurities and added protons. The defect's own images are removed by that model too, with static permittivities, and its cell is lined up with the clean stack at the far atoms. The PAW files are Ga_d, H, Hf_sv_GW, In_d, O, Si_GW and Zn. VASP's warning from BRMIX comes once, as a charged cell's run starts from neutral atoms' densities, and is harmless there. Where mixing didn't settle, a run went on by direct minimisation, and any error from FEXCP is that first try's.", "known_errors": "Against measurements, this study's HSE06 values (r²SCAN's at metals) were off on average by 0.32 eV (28.4%) in 55 shifts of atoms at interfaces or defects (with the right sign in 50 of the 51 of 0.3 eV or more), 0.33 eV (12.1%) in 16 shifts between layers (with the right sign in 16 of the 16 of 0.3 eV or more) and 0.42 eV (42% of a typical shift of 1 eV) in 38 lines counted from another element's or from a metal's Fermi level. Our marks are 25% with nine right signs in ten for each of the first two groups, and 0.5 eV for the third. By those, the first misses. Without GeO₂'s values, whose miss led us to change Ge's PAW file, the first group was 0.29 eV (26.6%) off, and the first misses. 49 more measured values have no calculated one. A measured peak's assignment to a bonding is itself often inferred, and some were measured on another shell, as Ga's and Ge's 3d. Of the shifts in the first two groups, Si's 36 were 0.20 eV (10.8%) off; O's 12 were 0.50 eV (32.1%) off. As a test of the frozen core, HSE06's shifts between gas molecules were set against all-electron ΔSCF in PySCF: Si 2p was, on average over 5 shifts, 0.26 eV (12%) too large; O 1s was, on average over 15 shifts, 0.02 eV (1%) off. In r²SCAN, a cell of twice the area moved six shifts in three clean stacks by up to 0.04 eV (4% of a shift of 1 eV), and a 4 × 4 mesh of k-points by up to 0.01. A shift between two layers includes this model's interface dipole. Its error can only be judged from the band offsets, which have the functional's own error too. Over this study's defects the size checks average 0.02, 0.03 and 0.07 eV at charges 0, ±1 and ±2 (about 9, 3 and 6% of the initial-state changes), though far-reaching forms have none. At ±3 and ±4, where few have one, the correction for the defect's images averages 0.4 eV (25%). No higher charge has one, so those are the least sure. ", "notes": ["With the defect in charge +3, 4 bonds beyond the defect's own atoms have formed or broken, so the changes include a rearrangement of the stack."], "conventions": "A shift is positive where the binding energy is higher, and counts from a layer's mean line in the clean stack: O 1s from that of the amorphous InGaZn₄O₇ and O 1s from that of the amorphous HfO₂. A mean line is that of the layer's regular inner atoms, with their mean initial state and the mean screening of up to three of them. A shift's initial-state part is that of the core's Kohn–Sham level in the ground state, and its final-state part is the rest, which comes from how the hole is screened. Where both layers have an element, each atom's shift counts from the layer in which it lies. No shift between the two layers is given, since this model's interface dipole is probably far from a real stack's. Each binding energy is calculated as a difference from the same line in a gas, and put on an absolute scale by the measured Si 2p at 107.3 eV in SiH₄ (as given in Ozaki, arXiv:1607.05544, 2016) and O 1s at 539.9 eV in H₂O (as given in Huang, J. Chem. Theory Comput., 20, 7990, 2024). A shift uses no measured value. The valence edge of amorphous InGaZn₄O₇ is its bulk's, at the layer's middle in the clean stack, in each functional's own bands, and a crystal's includes spin–orbit coupling. Its distance from this cell's last filled level is our DFT code's, with r²SCAN's for PBEsol. A measurement from the Fermi level is higher by that level's height over the edge. An IAO charge is an atom's charge in our DFT code's intrinsic atomic orbitals, in HSE06, without the hole. Atoms keep their numbers in the clean stack. A depth counts from the plane that divides two layers, which an interface's own atoms can lie on either side of. Interface 1 is amorphous InGaZn₄O₇ under amorphous HfO₂. Interface 2 is amorphous InGaZn₄O₇ over amorphous HfO₂. Added atoms follow the last. A change is an atom's binding energy with the defect, less its own in the clean stack. Places in Å count from the defect's centre, with z across the layers. In the model of the images the defect is three Gaussian charges of either sign, at that centre and 4 Å above and below it, which add up to its own and are fitted to the far atoms' levels.", "mean_lines_of_the_clean_stack": [{"line": "O 1s", "layer": "amorphous InGaZn₄O₇", "inner_atoms": 44, "of_which_a_hole_counts_in_the_mean": 3, "shift_eV": "the zero", "O 1s binding energy from the valence edge of amorphous InGaZn₄O₇, eV": {"HSE06": 527.89, "r²SCAN": 528.72, "PBEsol": 529.04}, "standard_deviation_of_their_initial_state_shifts_in_PBEsol_eV": 0.29, "slope_of_the_layer's_initial_state_shifts_along_z_in_PBEsol_eV_per_nm": -0.12, "part of the line that is screening by the other layers, in the continuum model, eV": -0.01}, {"line": "O 1s", "layer": "amorphous HfO₂", "inner_atoms": 39, "of_which_a_hole_counts_in_the_mean": 3, "shift_eV": "the zero", "standard_deviation_of_their_initial_state_shifts_in_PBEsol_eV": 0.27, "slope_of_the_layer's_initial_state_shifts_along_z_in_PBEsol_eV_per_nm": 0.15, "part of the line that is screening by the other layers, in the continuum model, eV": 0.01}], "the_same_atoms_in_the_clean_stack": [{"atom": "O100", "place": "5.5 Å into the amorphous InGaZn₄O₇ from interface 1", "bonds_angstrom": {"Ga4": 1.863, "Zn47": 1.983, "In21": 2.112}, "bond_angles_degrees": [105, 124, 130], "iao_charge": -0.97, "O 1s shift, eV": {"HSE06": -0.41, "r²SCAN": -0.41, "PBEsol": -0.41}, "parts_of_PBEsol's_shift_eV": {"initial_state": -0.52, "final_state": 0.11}}, {"atom": "O230", "place": "3.3 Å into the amorphous InGaZn₄O₇ from interface 1", "bonds_angstrom": {"Ga7": 1.833, "In21": 2.055, "Zn28": 2.063}, "bond_angles_degrees": [93, 105, 161], "iao_charge": -0.98, "O 1s shift, eV": {"HSE06": 0.0, "r²SCAN": 0.0, "PBEsol": -0.04}, "parts_of_PBEsol's_shift_eV": {"initial_state": -0.19, "final_state": 0.15}}], "with_the_defect": [{"charge": "+3", "net_spin_moment_mu_B": 0, "Fermi levels at which our DFT code's HSE06 has it lowest of the charges that stayed at the defect, in eV over the valence edge of amorphous InGaZn₄O₇ where that layer comes nearest, in a gap of 2.47 eV": [0.0, 2.47], "place": "3.7 Å into the amorphous InGaZn₄O₇ from interface 1", "new_bonds_angstrom": {"Zn47–O79": 2.13, "O100–H265": 0.98, "O122–Si264": 1.64, "O129–Si264": 1.62, "O137–Si264": 1.61, "O230–Si264": 1.7}, "broken_bonds_angstrom": {"Zn37–O137": 2.66, "Hf164–O233": 2.84, "Hf182–O192": 2.91}, "atoms_with_a_hole": [{"atom": "Si264", "which": "added", "place": "2.3 Å into the amorphous InGaZn₄O₇ from interface 1", "bonds_angstrom": {"O137": 1.613, "O129": 1.623, "O122": 1.642, "O230": 1.698}, "iao_charge": 1.67, "Si 2p binding energy from the valence edge of amorphous InGaZn₄O₇, eV": {"HSE06": 100.78, "r²SCAN": 101.49, "PBEsol": 101.4}}, {"atom": "O100", "which": "bonded to the added H", "place": "5.4 Å into the amorphous InGaZn₄O₇ from interface 1", "bonds_angstrom": {"H265": 0.979, "Ga4": 1.994, "In21": 2.181}, "bond_angles_degrees": [107, 111, 127], "iao_charge": -0.79, "O 1s shift, eV": {"HSE06": 2.22, "r²SCAN": 2.17, "PBEsol": 1.92}, "parts_of_PBEsol's_shift_eV": {"initial_state": 1.22, "final_state": 0.7}, "change_eV": {"HSE06": 2.64, "r²SCAN": 2.58, "PBEsol": 2.33}, "parts_of_PBEsol's_change_eV": {"initial_state": 1.74, "final_state": 0.59}}, {"atom": "O230", "which": "bonded to the added Si", "place": "3.3 Å into the amorphous InGaZn₄O₇ from interface 1", "bonds_angstrom": {"Si264": 1.698, "Ga7": 1.99, "In21": 2.138}, "bond_angles_degrees": [96, 101, 158], "iao_charge": -0.86, "O 1s shift, eV": {"HSE06": 2.23, "r²SCAN": 2.15, "PBEsol": 1.93}, "parts_of_PBEsol's_shift_eV": {"initial_state": 1.44, "final_state": 0.49}, "change_eV": {"HSE06": 2.23, "r²SCAN": 2.15, "PBEsol": 1.97}, "parts_of_PBEsol's_change_eV": {"initial_state": 1.63, "final_state": 0.34}}], "near_atoms_angstrom": {"H265": [0.13, 0.16, -1.37], "Si264": [-0.13, -0.16, 1.37], "O230": [-1.31, -0.86, 0.36], "O122": [1.39, -0.68, 1.05], "O137": [-0.31, 1.43, 1.17], "O100": [-0.45, 0.88, -1.7], "In21": [-2.24, 0.88, -0.45], "O124": [1.39, -1.07, -1.87], "In20": [1.28, -2.52, -0.31], "Zn59": [2.63, 0.32, -1.23], "O129": [-0.56, -0.74, 2.83], "O132": [2.18, 2.22, -1.14], "Ga4": [0.62, 2.47, -2.25], "Zn47": [0.07, -0.36, -3.53], "Ga9": [3.08, -0.01, 1.9], "O68": [0.36, -3.31, 1.42], "Zn24": [-1.49, -2.6, 2.43], "O79": [1.16, 1.46, -3.8], "Zn26": [-2.35, 0.13, 3.68]}, "PBEsol's initial-state changes of the near atoms' lines, with no hole, eV": {"O230 1s": 1.63, "O122 1s": 0.99, "O137 1s": 0.7, "O100 1s": 1.74, "In21 3d": 1.02, "O124 1s": 0.56, "In20 3d": 0.65, "Zn59 2p": 0.41, "O129 1s": 1.24, "O132 1s": 0.42, "Ga4 2p": 0.71, "Zn47 2p": 0.65, "Ga9 2p": 0.78, "O68 1s": 0.67, "Zn24 2p": 0.77, "O79 1s": 0.76, "Zn26 2p": 0.58}}], "agreement_of_the_functionals_on_the_changes": {"margin": 0.1, "all methods": {"on_each_atom's_sign": {"agree": 2, "disagree": 0}, "on_each_pair's_order": {"agree": 1, "disagree": 0}}, "r²SCAN against HSE06": {"on_each_atom's_sign": {"agree": 2, "disagree": 0}, "on_each_pair's_order": {"agree": 1, "disagree": 0}, "mean_difference": -0.07, "mean_absolute_difference_as_percent_of_the_mean_size": 2.9, "mean_absolute_difference_in_changes_between_atoms_as_percent_of_their_mean_size": 4.9}, "PBEsol against HSE06": {"on_each_atom's_sign": {"agree": 2, "disagree": 0}, "on_each_pair's_order": {"agree": 1, "disagree": 0}, "mean_difference": -0.285, "mean_absolute_difference_as_percent_of_the_mean_size": 11.7, "mean_absolute_difference_in_changes_between_atoms_as_percent_of_their_mean_size": 12.2}}, "median minutes for one hole on 32 CPUs, with each functional starting from the last one's orbitals": {"PBEsol": 7.7, "r²SCAN": 7.0, "HSE06": 75.0}, "run_times": ["single points of the ground state in VASP, in PBEsol, then r²SCAN, then HSE06, 2 runs (263 to 264 atoms): 5,707 to 6,777 s each on 32 vCPUs (AMD EPYC, Intel Xeon).", "single points with a core hole in VASP, in PBEsol, then r²SCAN, then HSE06, 11 runs (263 to 264 atoms): 3,992 to 7,456 s each on 32 vCPUs (AMD EPYC, Intel Xeon)."]}